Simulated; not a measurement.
{"title": "GeH₃SiH₃(g) → GeH₃* + SiH₃*, at the two atoms of one dimer (bare Si and bare Si) on otherwise Cl-covered Si(001)-2×1", "sort": "dissociative adsorption", "process": "epitaxy on Si from the vapour, or its doping, pretreatment or contamination", "equation": "GeH₃SiH₃(g) → GeH₃* + SiH₃*", "surface": "Cl-covered Si(001)-2×1: rows of dimers, eight to a cell. Each dangling bond bears Cl, except at the reacting site. The site is the two atoms of one dimer (Si and Si), which are bare. What it costs to uncover a site isn't counted. In the equation, * marks a group on the surface.", "molecules": ["germylsilane"], "series": [{"series": "dissociative adsorption, as the reaction changes (crystal: Si; face: (001)-2×1; cover of the other sites: Cl; at the two atoms of one dimer (bare Si and bare Si))", "what_changes": "the reaction", "here": "GeH₃SiH₃(g) → GeH₃* + SiH₃*"}, {"series": "dissociative adsorption, as the cover of the other sites changes (reaction: GeH₃SiH₃(g) → GeH₃* + SiH₃*; crystal: Si; face: (001)-2×1; at the two atoms of one dimer (bare Si and bare Si))", "what_changes": "the cover of the other sites", "here": "Cl"}], "method": {"slab": "The slab has 7 atomic layers, and was built at the bulk's r²SCAN+rVV10 lattice constants. Its lowest two layers are held, as is the underside's ending of H. The top's reconstruction and cover were chosen, and weren't tested against others. For this record DFT relaxed all but the 64 held atoms of the slab's 158 (Si₁₁₂H₃₂Cl₁₄), in a periodic cell of 15.37 by 15.37 Å at 90° (2.36 nm²) that is 27.5 Å high. Any DFT that went into making the slab beforehand, as for its lattice constants, was done in our DFT code, another plane-wave PAW code.", "dft": "Plane-wave PAW DFT in VASP 6.6.1, with a cutoff of 500 eV, the single k-point (0.25, 0.25), Gaussian smearing of 0.02 eV and a dipole correction. Each gas is one molecule in a box, at the same cutoff. The PAW datasets are VASP's Cl_h, Ge_d, H_GW and Si, whose projectors are applied in real space on slabs. Structures were converged on r²SCAN+rVV10's own forces, to 0.03 eV/Å unless a doubt says otherwise, by our optimiser, in which a learned potential only chooses the next point. Each energy is then a single point from a fresh start, with its total moment held at a whole number. Where a closed shell on a slab had orbitals that polarise easily, or a narrow gap, a start with opposed moments was tried too, and a triplet if that won, if the gap was narrow or, in r²SCAN+rVV10, if one atom had filled and empty levels close together. A molecule with a small gap was tried at other total moments. Other methods began from r²SCAN+rVV10's moments, and on a slab kept an open shell's total. The lowest state is given, and that search can miss a lower one. The values in HSE06-D3(BJ), rev-vdW-DF2 and RPBE are such single points on r²SCAN+rVV10's structures, and not those methods' own minima or saddles. RPBE has no dispersion term, so can put a state that dispersion binds, as it does a large adsorbed molecule, far too high. Short launches in RPBE start each run, seed its spins, and print the charges of r²SCAN+rVV10's orbitals, which they then hold still. Their energies and forces, of which VASP can warn, aren't used.", "search": "Paths were searched with the potential PET-MAD (PET-MAD-S 1.6, learned from r²SCAN without spin), with D3(BJ) added. From 2 choices of reacting atoms it relaxed 148 poses with the bonds half made, tried to climb from 24 of them to saddles, and drove the bonds from 10 other starts, and found 12 paths, repeats included. 3 of the lowest paths were then tried in DFT. The record gives one that runs downhill from the gas if there is one, and otherwise the lowest, preferring those without side reactions. Each saddle has a negative curvature in DFT, and was followed down on both sides. A lower path, or another reaction altogether, may exist. Any barrier between the gas and the path's start wasn't searched for in DFT.", "clusters": "A value “on a cluster” is the slab's in HSE06-D3(BJ), plus the named method's less HSE06-D3(BJ)'s on H18GeSi10, which is cut from each structure around the reacting atoms, with H on its 12 cut bonds. A gas is its own cluster. Those runs are PySCF's, all-electron and scalar-relativistic (X2C), with density fitting and no counterpoise correction. The functionals are in x2c-TZVPPall with added diffuse functions, and the VV10 and rVV10 terms are evaluated on densities that were converged without them. Whatever the cluster leaves out, such as most of a molecule's binding by dispersion, stays the hybrid's. As a test of the cut, the change from r²SCAN+rVV10 to HSE06-D3(BJ) in the barrier differs by 0.02 eV between cluster and slab, or 3% of that value. In six other cases, ωB97M-V's values on a cluster lay a mean 0.07 eV (6%) from its values on the whole slab in our DFT code, mostly binding more, and 0.19 eV (25%) for one adsorption.", "zero_point_terms": "They are harmonic, from the vibrations of 14 atoms at and around the reacting bonds, with all the others held. Each is for r²SCAN+rVV10's own states, and needn't suit a method whose value is between others. DFT's are from central differences of 0.03 Å, which soften the turning of an X–H, so that a free H₂'s or HF's reads up to about 200i cm⁻¹. "}, "known_errors": ["This sort of step missed our check against measurements. Against 3 measured activation energies of hydrides' and HCl's sticking on Si(001) and Ge(001), with zero-point terms added and the lowest of our mechanisms for each, r²SCAN+rVV10 was off by 0.33 eV on average (98% of their mean size), and too low in each. On the same structures the error was 0.26 eV (77%) in HSE06-D3(BJ), 0.21 eV (62%) in rev-vdW-DF2, 0.19 eV (57%) in RPBE. An apparent activation energy of sticking is only a rough measure of the saddle's energy from the gas. These checks, and any counts of repeated searches, are from calculations in our DFT code, another code. On our DFT code's structures for 81 cases, VASP's barriers and energies differed from that code's by a mean 0.016 eV in r²SCAN+rVV10 (1.4% of their mean size), by 0.009 eV or less in HSE06-D3(BJ) and RPBE (under 1%), and by 0.031 eV in rev-vdW-DF2 (3%). In the 38 quickest of 64 cases that were repeated whole, r²SCAN+rVV10's values differed by a median 0.013 eV (1%). But three of those searches ended with another path or site, and had values up to fourfold, or 1.5 eV, apart.", "In 94 random steps of this kind, a second search with two to four times the tries found a path more than 0.1 eV lower, or one with no barrier, in 6, where barriers averaged 1.0 eV. Six slower ones hadn't ended, and neither search can find a mechanism that wasn't among its routes.", "In our DFT code, a finer k-mesh moved barriers and reaction energies by under 0.01 eV on average (under 1%), and by 0.17 eV at most.", "Energies are electronic ones, extrapolated to no smearing, with no zero-point, thermal or entropy terms and no spin–orbit coupling. They hold for this slab and coverage, and the slab's size wasn't varied for this case."], "doubts": ["Some of these results are doubtful; see the notes after them."], "reacting_bonds": {"site_and_mechanism": "GeH₃ goes to a surface Si atom and SiH₃ to the other", "bonds_to_form": ["Ge159–Si12", "Si160–Si11"], "bonds_to_break": ["Ge159–Si160"]}, "outcome": "One saddle was found on the path.", "values": [{"quantity": "barrier", "definition": "The energy of the saddle less that of the path's start.", "eV": {"r²SCAN+rVV10": 0.88, "HSE06-D3(BJ)": 0.85, "rev-vdW-DF2": 0.88, "RPBE": 1.28, "ωB97M-V on a cluster": 1.02}, "agreement": "The slab's 3 methods with dispersion span 0.03 eV, or 3% of r²SCAN+rVV10's value.", "zero_point_term_to_add_eV": {"r²SCAN+rVV10": 0.0}}, {"quantity": "saddle's energy from the gas", "definition": "The energy of the saddle less that of the reactants apart. It's negative where the saddle lies below the gas's level.", "eV": {"r²SCAN+rVV10": 0.09, "HSE06-D3(BJ)": -0.1, "rev-vdW-DF2": 0.07, "RPBE": 1.19, "ωB97M-V on a cluster": 0.18}, "agreement": "The slab's 3 methods with dispersion disagree on the sign, and span 0.19 eV. RPBE, without dispersion, has the same sign as r²SCAN+rVV10.", "zero_point_term_to_add_eV": {"r²SCAN+rVV10": 0.0}}, {"quantity": "reverse barrier", "definition": "The energy of the saddle less that of the path's end.", "eV": {"r²SCAN+rVV10": 2.75, "HSE06-D3(BJ)": 2.76, "rev-vdW-DF2": 2.54, "RPBE": 2.66, "ωB97M-V on a cluster": 2.93}, "agreement": "The slab's 3 methods with dispersion span 0.22 eV, or 8% of r²SCAN+rVV10's value.", "zero_point_term_to_add_eV": {"r²SCAN+rVV10": -0.06}}, {"quantity": "adsorption energy", "definition": "The energy of the path's start less that of the reactants apart. It's negative where the gas binds, before it reacts. Only places near the reacting sites were searched.", "eV": {"r²SCAN+rVV10": -0.79, "HSE06-D3(BJ)": -0.94, "rev-vdW-DF2": -0.81, "RPBE": -0.08, "ωB97M-V on a cluster": -0.84}, "agreement": "The slab's 3 methods with dispersion agree on the sign, and span 0.15 eV, or 19% of r²SCAN+rVV10's value. RPBE, without dispersion, has the same sign as r²SCAN+rVV10.", "zero_point_term_to_add_eV": {"r²SCAN+rVV10": 0.01}}, {"quantity": "reaction energy", "definition": "The energy of the path's end less that of the reactants apart. It's negative where the step releases energy. The product is the minimum in which this path ends, and may not be the lowest.", "eV": {"r²SCAN+rVV10": -2.66, "HSE06-D3(BJ)": -2.85, "rev-vdW-DF2": -2.47, "RPBE": -1.47, "ωB97M-V on a cluster": -2.75}, "agreement": "The slab's 3 methods with dispersion agree on the sign, and span 0.38 eV, or 14% of r²SCAN+rVV10's value. RPBE, without dispersion, has the same sign as r²SCAN+rVV10.", "zero_point_term_to_add_eV": {"r²SCAN+rVV10": 0.06}}], "rate_constants": {"about": "log₁₀ of rates in s⁻¹ over one saddle at one site, by harmonic transition-state theory. Each takes its method's energies, and r²SCAN+rVV10's quantum vibrations of the atoms that the zero-point terms cover, with those under 50 cm⁻¹ raised to that. The spread is that of the methods with dispersion. It isn't the whole error, since tunnelling, other paths, anharmonic motion and the other atoms' entropy are left out. None is given where a barrier is too low for the theory, or from a molecule that the method binds by under 3kT. They haven't been checked against measurements, and aren't rates of growth or etching.", "tables": [{"of": "From the gas over the saddle. It's for a free site and an ideal gas at 1 Torr, and holds while adsorbed molecules mostly desorb again. None is given where they would mostly fill the site.", "rates": [{"celsius": 400, "log10_per_second": {"r²SCAN+rVV10": 0.4, "HSE06-D3(BJ)": 1.8, "rev-vdW-DF2": 0.6, "RPBE": -7.8, "ωB97M-V on a cluster": -0.2}, "spread_in_decades": 2.0}, {"celsius": 600, "log10_per_second": {"r²SCAN+rVV10": 0.8, "HSE06-D3(BJ)": 1.9, "rev-vdW-DF2": 0.9, "RPBE": -5.6, "ωB97M-V on a cluster": 0.3}, "spread_in_decades": 1.6}, {"celsius": 800, "log10_per_second": {"r²SCAN+rVV10": 1.1, "HSE06-D3(BJ)": 1.9, "rev-vdW-DF2": 1.2, "RPBE": -4.1, "ωB97M-V on a cluster": 0.7}, "spread_in_decades": 1.2}, {"celsius": 1000, "log10_per_second": {"r²SCAN+rVV10": 1.3, "HSE06-D3(BJ)": 2.0, "rev-vdW-DF2": 1.4, "RPBE": -3.1, "ωB97M-V on a cluster": 0.9}, "spread_in_decades": 1.1}]}, {"of": "From the path's start over the saddle. The molecule can desorb instead, so this doesn't rank gases by how readily they react.", "rates": [{"celsius": 400, "log10_per_second": {"r²SCAN+rVV10": 6.1, "HSE06-D3(BJ)": 6.4, "rev-vdW-DF2": 6.2, "RPBE": null, "ωB97M-V on a cluster": 5.1}, "spread_in_decades": 1.3}, {"celsius": 600, "log10_per_second": {"r²SCAN+rVV10": 7.6, "HSE06-D3(BJ)": 7.9, "rev-vdW-DF2": 7.7, "RPBE": null, "ωB97M-V on a cluster": 6.8}, "spread_in_decades": 1.1}, {"celsius": 800, "log10_per_second": {"r²SCAN+rVV10": 8.6, "HSE06-D3(BJ)": 8.8, "rev-vdW-DF2": 8.6, "RPBE": null, "ωB97M-V on a cluster": 7.9}, "spread_in_decades": 0.9}, {"celsius": 1000, "log10_per_second": {"r²SCAN+rVV10": 9.2, "HSE06-D3(BJ)": 9.4, "rev-vdW-DF2": 9.3, "RPBE": null, "ωB97M-V on a cluster": 8.7}, "spread_in_decades": 0.7}]}, {"of": "Backwards from the path's end over the saddle.", "rates": [{"celsius": 400, "log10_per_second": {"r²SCAN+rVV10": -7.1, "HSE06-D3(BJ)": -7.2, "rev-vdW-DF2": -5.5, "RPBE": -6.5, "ωB97M-V on a cluster": -8.5}, "spread_in_decades": 3.0}, {"celsius": 600, "log10_per_second": {"r²SCAN+rVV10": -2.4, "HSE06-D3(BJ)": -2.5, "rev-vdW-DF2": -1.2, "RPBE": -1.9, "ωB97M-V on a cluster": -3.5}, "spread_in_decades": 2.3}, {"celsius": 800, "log10_per_second": {"r²SCAN+rVV10": 0.5, "HSE06-D3(BJ)": 0.5, "rev-vdW-DF2": 1.5, "RPBE": 0.9, "ωB97M-V on a cluster": -0.3}, "spread_in_decades": 1.8}, {"celsius": 1000, "log10_per_second": {"r²SCAN+rVV10": 2.5, "HSE06-D3(BJ)": 2.5, "rev-vdW-DF2": 3.4, "RPBE": 2.9, "ωB97M-V on a cluster": 1.8}, "spread_in_decades": 1.6}]}]}, "notes": ["HSE06-D3(BJ)'s exact exchange is on VASP's coarser grid (PRECFOCK = Fast). "], "states": {"about": "All of these are r²SCAN+rVV10's, unless a key names another method. An atom's number is its place in the cell, and a bonded neighbour is any atom within about 1.3 times the sum of the covalent radii, which at a saddle can be a mere contact. Energies count from the surface before the step, with any arriving gas far away. An imaginary wavenumber is from DFT's curvature along a direction that the optimiser's model gave, so its size is roughly a lower limit. Stiff vibrations are the harmonic ones above 1300 cm⁻¹, of the atoms around the reacting bonds alone. A slab's gap and edges are those of the whole thin slab at its k-points, surface states and underside included, so they aren't the material's own. Those points omit Γ, so they can overstate even the slab's gap, and serve only to compare states. Where a molecule has no bound empty level, its LUMO is a state of its box. The dipole is the whole cell's, and is positive where its positive end is on top. Bader's charges are left out where their basins were doubtful, and on a slab with covalent bonds between like atoms, where their signs can mislead. Hirshfeld's are on another scale, and are usually several times smaller. ", "in_order": [{"state": "the surface before the step", "is": "a minimum", "bonded_neighbours_Å": {"Si11": "Si12 2.30, Si27 2.38, Si23 2.38", "Si12": "Si11 2.30, Si28 2.33, Si24 2.33"}, "hirshfeld_charges_e": {"Si11": -0.05, "Si12": 0.11}, "gap_eV": {"r²SCAN+rVV10": 1.17, "HSE06-D3(BJ)": 1.56}, "band_edges_from_the_vacuum_eV": {"r²SCAN+rVV10": {"highest_filled": -6.07, "lowest_empty": -4.9}, "HSE06-D3(BJ)": {"highest_filled": -6.32, "lowest_empty": -4.76}}, "dipole_e_Å": -1.1}, {"state": "the arriving gas", "is": "a molecule of GeSiH₆", "lengths_Å": {"Ge159–Si160": 2.36}, "stiff_vibrations_per_cm": [2130, 2144, 2145, 2215, 2228, 2229], "bonded_neighbours_Å": {"Ge159": "H165 1.53, H164 1.53, H166 1.53, Si160 2.36", "Si160": "H162 1.48, H163 1.48, H161 1.48, Ge159 2.36"}, "hirshfeld_charges_e": {"Ge159": 0.18, "Si160": 0.23}, "homo_lumo_gap_eV": {"r²SCAN+rVV10": 7.08, "HSE06-D3(BJ)": 7.29}}, {"state": "the path's start", "is": "a minimum", "energy_eV": -0.79, "lengths_Å": {"Ge159–Si12": 3.29, "Si160–Si11": 3.82, "Ge159–Si160": 2.37}, "stiff_vibrations_per_cm": [1782, 2157, 2183, 2203, 2253, 2273], "bonded_neighbours_Å": {"Si11": "Si12 2.38, Si27 2.39, Si23 2.39", "Si12": "H166 1.71, Si28 2.35, Si24 2.35, Si11 2.38", "Ge159": "H164 1.52, H165 1.52, H166 1.64, Si160 2.37", "Si160": "H161 1.48, H162 1.48, H163 1.49, Ge159 2.37"}, "hirshfeld_charges_e": {"Si11": -0.07, "Si12": 0.1, "Ge159": 0.25, "Si160": 0.24}, "gap_eV": {"r²SCAN+rVV10": 1.36, "HSE06-D3(BJ)": 1.79}, "dipole_e_Å": -0.56, "other_bonds_since_the_reactants": "Si12–H166 formed"}, {"state": "the saddle", "is": "a saddle", "energy_eV": 0.09, "lengths_Å": {"Ge159–Si12": 2.63, "Si160–Si11": 2.97, "Ge159–Si160": 2.58}, "angles_deg": {"Si160–Ge159–Si12": 70, "Ge159–Si160–Si11": 103}, "imaginary_wavenumber_per_cm": 317, "stiff_vibrations_per_cm": [1997, 2144, 2171, 2175, 2211, 2275], "bonded_neighbours_Å": {"Si11": "Si23 2.37, Si27 2.37, Si12 2.39", "Si12": "Si28 2.35, Si24 2.35, Si11 2.39, Ge159 2.63", "Ge159": "H166 1.52, H164 1.52, H165 1.55, Si160 2.58, Si12 2.63", "Si160": "H161 1.47, H162 1.47, H163 1.49, Ge159 2.58"}, "hirshfeld_charges_e": {"Si11": -0.05, "Si12": 0.04, "Ge159": 0.15, "Si160": 0.27}, "gap_eV": {"r²SCAN+rVV10": 1.32, "HSE06-D3(BJ)": 1.69}, "dipole_e_Å": -0.74}, {"state": "the path's end", "is": "a minimum", "energy_eV": -2.66, "lengths_Å": {"Ge159–Si12": 2.39, "Si160–Si11": 2.35, "Ge159–Si160": 4.01}, "stiff_vibrations_per_cm": [2142, 2164, 2167, 2221, 2236, 2266], "bonded_neighbours_Å": {"Si11": "Si160 2.35, Si23 2.37, Si27 2.37, Si12 2.42", "Si12": "Si24 2.35, Si28 2.35, Si11 2.42, Ge159 2.39", "Ge159": "H164 1.52, H166 1.52, H165 1.52, Si12 2.39", "Si160": "H163 1.48, H162 1.48, H161 1.48, Si11 2.35"}, "hirshfeld_charges_e": {"Si11": 0.02, "Si12": 0.01, "Ge159": 0.15, "Si160": 0.19}, "gap_eV": {"r²SCAN+rVV10": 1.85, "HSE06-D3(BJ)": 2.29}, "dipole_e_Å": -0.93}]}, "structures": {"about": "Positions in Å of the reacting groups and the atoms that hold them, with the vacuum along +z. The slab is periodic in its plane, so two bonded atoms may be printed a cell apart. The minima and saddles are r²SCAN+rVV10's.", "the path's start": "Si11 8.23 7.69 15.30; Si12 10.56 7.69 14.76; Si23 7.81 5.86 13.81; Si24 11.42 5.75 13.74; Si27 7.81 9.51 13.81; Si28 11.42 9.62 13.74; Ge159 11.66 7.71 17.86; Si160 9.53 7.74 18.89; H161 8.81 8.97 18.50; H162 8.81 6.50 18.55; H163 9.87 7.76 20.34; H164 12.53 8.95 17.99; H165 12.50 6.45 18.02; H166 11.45 7.69 16.23", "the saddle": "Si11 8.26 7.69 15.17; Si12 10.62 7.69 14.82; Si23 7.81 5.82 13.78; Si24 11.41 5.75 13.75; Si27 7.81 9.55 13.78; Si28 11.40 9.62 13.75; Ge159 12.28 7.69 16.86; Si160 9.83 7.68 17.69; H161 9.50 9.06 17.28; H162 9.50 6.31 17.26; H163 9.88 7.67 19.18; H164 13.00 8.97 16.47; H165 12.29 7.71 18.41; H166 13.00 6.41 16.49", "the path's end": "Si11 8.43 7.69 15.07; Si12 10.85 7.69 15.01; Si23 7.80 5.79 13.79; Si24 11.42 5.77 13.77; Si27 7.80 9.58 13.79; Si28 11.42 9.60 13.77; Ge159 11.98 7.69 17.12; Si160 7.97 7.69 17.37; H161 8.62 8.89 17.93; H162 8.62 6.48 17.93; H163 6.53 7.69 17.68; H164 12.85 8.93 17.19; H165 11.00 7.68 18.29; H166 12.86 6.44 17.18"}, "notes_on_the_results": {"doubts": ["Another proposed path, which might be lower, came to nothing in DFT. It reacted in another way first."]}, "run_times": ["relaxations with the learned potential PET-MAD and D3(BJ) (158 atoms): 81 s on 8 vCPUs (AMD EPYC).", "search for the step's paths with the learned potential PET-MAD and D3(BJ) (166 atoms): 6,284 s on 16 vCPUs (AMD EPYC).", "single points of a molecule or a capped cluster in HSE06-D3(BJ), ωB97M-V, r²SCAN+rVV10, in a triple-zeta basis, in PySCF, 2 runs (8 to 21 atoms): 36 to 211 s each on 8 vCPUs (AMD EPYC).", "single points of a molecule or a capped cluster in HSE06-D3(BJ), ωB97M-V, r²SCAN+rVV10, in a triple-zeta basis, in PySCF, 3 runs (29 atoms): 274 to 373 s each on 16 vCPUs (AMD EPYC, Intel Xeon)."]}